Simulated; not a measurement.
{"formula": "RbCuPaSe3", "space_group": "Cmcm", "property": "magnetic ground state among collinear orders", "method": {"name": "r²SCAN+rVV10", "program": "dft", "known_error": "On compounds of Ce, Yb and the actinides in our tests, it told rightly whether a magnet has a net moment or is an antiferromagnet in 29 of 41, and gave moments to 30 of 43 that have no magnetic order. Its competing phases and elements may have used any of our builds. Put on one zero, their energies agreed within 0.13 meV per atom in nine of ten, but about one magnetic run in fifty ended in another state."}, "notes": ["The moments are spins alone, and a site's is that within a sphere whose radius is about 0.4 of its atom's shortest bond.", "The values with spin–orbit coupling rest on a further run, with no atom moved and the spins started along c. All the others leave it out.", "Few compounds of Pa have been made, so a missing competing phase is likelier than usual.", "A partly filled 5f shell has several states in r²SCAN, and a calculation can end in one that is up to 0.1 eV per atom above the lowest, with another gap and another ranking of the magnetic orders.", "The moments on protactinium are the spins alone, without the orbital moment, which opposes the spin and is usually as large or larger. The real moments on protactinium, and their order, may be quite different, or they may vanish.", "The fillings of the 5f orbitals in these states weren't compared, so some of the difference between them may not be a coupling of the spins.", "r²SCAN puts the filled 5f levels of protactinium too high and the empty ones too low, so the real gap may be much wider than r²SCAN's.", "With spin–orbit coupling a gap in r²SCAN+rVV10 is usually too narrow, so it needn't be nearer the real one than the gap without."], "caution": "Some of these results are doubtful; see the notes after them.", "values": {"magnetic_order": "antiferromagnetic", "kind_of_order_is_decided_in_this_method": true, "net_moment_μB_per_formula_unit": 0.0, "site_moments_μB": {"Pa": [0.98, -0.98]}, "with_spin_orbit": {"sizes_of_spin_moments_μB": {"Pa": 0.89}}, "without_it_on_the_same_k_points": {"sizes_of_spin_moments_μB": {"Pa": 0.98}}, "list_of_orders": [{"order": "the ground state's order (spins opposed in all of the Pa–Pa pairs at 4.05 Å, all at 5.37 Å and half at 7.81 Å)", "energy_meV_per_magnetic_atom": -65}, {"order": "spins opposed in all of the Pa–Pa pairs at 4.05 Å, half at 5.37 Å and half at 7.81 Å", "energy_meV_per_magnetic_atom": -64}, {"order": "spins opposed in all of the Pa–Pa pairs at 4.05 Å, none at 5.37 Å and half at 7.81 Å", "energy_meV_per_magnetic_atom": -63}, {"order": "parallel spins", "energy_meV_per_magnetic_atom": 0}]}, "structure": {"cell": {"a": 4.157, "b": 14.846, "c": 10.775}, "sites": [["Rb", "4c", 0, 0.2565, 0.25], ["Cu", "4c", 0, 0.5337, 0.25], ["Pa", "4a", 0, 0, 0], ["Se", "4c", 0, 0.9384, 0.25], ["Se", "8f", 0, 0.3745, 0.5625]], "relaxed_in": "r²SCAN+rVV10", "starting_structure": "a calculated one from the Open Quantum Materials Database"}, "ground_state": {"method": "r²SCAN+rVV10", "program": "dft", "energy_above_hull_meV_per_atom": 0}, "notes_on_the_results": {"notes": ["By their coarse meshes of k-points, the list's energies can be several meV off.", "Spins are opposed in all of the Pa–Pa pairs at 4.16 Å and in all at 5.39 Å. The spins form alternating (112) layers, 3.2 Å apart. The pairs that Se bridges at over 140° are Pa–Se–Pa at 5.39 Å (143°), all opposed.", "This is the lowest state found from ten collinear starts. The list's distances and energies, per Pa, are from rougher runs with fewer k-points, on the structure relaxed from parallel spins. With the two compared states relaxed and with the full k-points, this state lies 94 meV per Pa below parallel spins. The list leaves out further states, from +0.1 up. In the list, the state at 0 is a metal.", "The ground state's band edges weren't searched for again with spin–orbit coupling, so its gap with that may be too wide."]}}